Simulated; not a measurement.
{"film": "amorphous In–Ga–Zn oxide (In:Ga:Zn = 1:3:2)", "defect": "one added H", "method": "Plane-wave PAW DFT in VASP 6.6.1, with the potentials In_d, Ga_d_GW, Zn, O and H, at 450 eV, in a periodic amorphous cell of about 72 metal atoms, made self-consistent at the one k-point (¼, ¼, ¼). Each run begins with a rough one in PBEsol, which in a charged cell gives a BRMIX warning, as it starts from neutral atoms. Every run is a single point at a structure that r²SCAN relaxed in our DFT code, in a cell that a learned potential had quenched. A defect's structure is a minimum from a search about one site. It needn't be the lowest there, nor its charge the stable one. The cell has one defect for about 100 O, and a uniform background cancels any charge. Its O are matched to the perfect film's by the least movement, which also names any vacant site, and a distance from the defect is from the nearest of that site and its H. r²SCAN and LAK are meta-GGAs, and HSE06 is a screened hybrid. A shift is a core electron's binding energy, as XPS sees it, less its element's mean in the perfect cell. An initial-state shift has no hole, and is that of the depth of r²SCAN's 1s level, for the metals too. A shift with the hole comes from the cost in total energy of taking an electron from one atom's O 1s, In 3d, Ga 2p or Zn 2p shell and out of the cell, while the valence electrons relax, without spin, and the atoms and the other core electrons are held. That cost less the 1s level's depth is set against its mean over eight O, or two atoms of that metal, drawn at random from the perfect cell, and the difference is added to the initial-state shift. A defect's cell is aligned with the perfect one on the levels of the half of the atoms that lie furthest from the defect. The atoms described are any hydroxyl's O, the nearest metal to any H on metal and, where electrons are trapped, the nearby metal or pair of metals whose spheres gain most s electrons in r²SCAN. Beside an H, those must also match the metals that hold the electrons in our DFT code. If that leaves no O or no metal, the most changed one is added, which is that within 4 Å whose 1s level the defect moves most, up or down. In, Ga and Zn count as bonded to O within 2.65, 2.35 and 2.5 Å, and to H within 2.45, 2.2 and 2.25, and H to O within 1.3.", "film's_making": "The film is modelled by 8 cubic, periodic and stoichiometric cells of 168 atoms, with no surface and no hydrogen of their own. A learned potential cooled each from a melt, at 10 K/ps from 1,900 to 700 K, at no pressure. r²SCAN relaxed the cells to zero pressure, though a cube keeps a shear stress of about 1 GPa, and aged them: it put a vacancy (neutral, and +2) or a proton at each O, or a hydride beside each metal atom, relaxed, undid that and relaxed again, and kept any form that was over 0.04 eV lower with no O–O or metal–metal bond. A wider search can still find lower ones. A sputtered or ALD film isn't made so, and its structure may differ.", "known_errors": "An initial-state shift can have the wrong sign beside a defect: in our first 450 or so defects, r²SCAN's hole added 0.4 to 1.0 eV at a hydroxyl, and took 0.3 to 1.0 eV from a metal with trapped electrons, 0.2 ± 0.1 from a hydride's metal and 0.1 ± 0.2 from an O beside a vacancy. Beside a charged defect that was alone, with no free carriers, the shifts would be roughly 0.2 eV higher for each positive charge and lower for each negative one, which can be 100% of them, and that isn't added. The few drawn atoms leave the zero of the shifts with a hole unsure by about 0.04 eV, or 8% of a shift of 0.5 eV. In five defects' cells, a cutoff of 600 eV or four k-points moved r²SCAN's shifts by at most 0.01 eV, or 2% of their mean size. Between gases, such shifts were within about 5% of those of PySCF with all electrons, though each metal had only two or three gases. No larger cell was tried, and no second code has repeated a film.", "lab_check": "Against hydroxyls' measured O 1s shifts in eight crystalline hydroxides and oxyhydroxides, r²SCAN's were 14% (0.16 eV) off on average, mostly too small, which passes our bar of 25%. LAK's and HSE06's were 12% off. In amorphous InGaZnO₄, ZnGa₂O₄ and ZnAl₂O₄, seven separations of O 1s from a metal's line, less the same in that metal's own oxide, were 92% (0.23 eV) off in r²SCAN, which misses that bar, though the sources themselves scatter by 0.1 to 0.3 eV. The shifts of metal–metal bonds in GaSe and InSe had the right sign and were 33% too small, but are too few for a test. No shift at a vacancy or a hydride was checked.", "series": "XPS shifts: added H atoms in amorphous In–Ga–Zn oxide (In:Ga:Zn = 1:3:2)", "cell": {"name": "cell 5, site 123", "atoms_with_no_defect": "In12 Ga36 Zn24 O96", "side_Å": 12.89, "film's_density_g/cm³": 5.48}, "charge": "+1", "hydrogen_is": "a hydroxyl", "atoms_within_4_Å_of_the_defect_or_described_below,_by_their_numbers_in_this_cell,_xyz_in_Å": "H 168: 0.00 0.00 0.00; O 145: -0.22 -0.91 0.30; O 136: 0.47 2.08 -0.06; Ga 35: 1.43 -1.94 0.80; O 143: 2.23 -1.23 -0.89; Zn 61: -0.96 -1.11 2.30; In 3: -1.54 -1.85 -1.37; O 128: -1.78 0.08 -2.24; O 107: -3.07 1.00 0.39; O 156: 2.62 -1.00 1.88; Ga 23: -0.26 3.12 1.30; Ga 31: 1.96 2.58 -1.00; O 123: -0.05 -1.78 -2.95; O 167: 0.18 -2.65 2.19; O 108: 3.24 1.40 0.41; Ga 45: 3.48 0.13 -0.85; O 122: -2.93 -2.17 0.16; O 97: 1.08 2.24 2.72; In 6: -2.92 1.69 -1.65; Ga 37: -3.60 -0.65 0.96; O 78: -0.10 -0.27 3.81; Ga 34: -0.83 -0.30 -3.78; In 2: 2.87 1.00 2.47; O 137: -2.81 -0.89 2.62", "atoms": [{"line": "O 1s of atom 145", "is": "a hydroxyl's O", "neighbours_(and_how_many_O_each_metal_has)": "Ga at 2.01 Å (5 O), Zn at 2.14 Å (4 O), In at 2.33 Å (6 O); H at 0.985 Å", "from_the_defect_Å": 0.98, "in_the_perfect_film": "Ga at 1.82 Å (4 O), Zn at 1.94 Å (4 O), In at 2.08 Å (5 O)", "moved_from_there_Å": 0.6, "initial-state_shift_in_r²SCAN_eV": 1.42, "of_which_the_change_from_the_perfect_film_eV": 1.41, "shift_with_the_hole_eV": {"r²SCAN": 1.91, "LAK": 2.03, "HSE06": 1.98}}, {"line": "Zn 2p of atom 61", "is": "the most changed metal within 4 Å", "neighbours": "O at 1.90, 1.92, 1.93 and 2.14 Å; nearest metal Zn at 2.84 Å", "from_the_defect_Å": 2.73, "in_the_perfect_film": "O at 1.93, 1.94, 1.94 and 1.94 Å; nearest metal Zn at 2.92 Å", "moved_from_there_Å": 0.19, "initial-state_shift_in_r²SCAN_eV": 0.36, "of_which_the_change_from_the_perfect_film_eV": 0.59, "shift_with_the_hole_eV": {"r²SCAN": 0.25, "LAK": 0.19, "HSE06": 0.28}}], "other_atoms_within_4_Å": {"columns": "the atom (and its neighbours), its distance from the defect in Å, its initial-state shift in r²SCAN, and the change in that from the perfect film, in eV", "rows": ["O 136 (Ga2, was Ga3) 2.14 -0.58 -0.26", "Ga 35 (5 O, was 4 O) 2.54 0.59 0.32", "O 143 (Ga3) 2.70 0.67 -0.07", "In 3 (6 O, was 5 O) 2.77 0.83 0.40", "O 128 (In2Ga) 2.86 0.09 0.03", "O 107 (InGaZn) 3.25 0.26 0.01", "O 156 (InGa2) 3.38 0.14 0.07", "Ga 23 (5 O) 3.39 0.25 0.07", "Ga 31 (5 O) 3.39 0.16 -0.01", "O 123 (InGa2) 3.44 0.10 0.04", "O 167 (GaZn3, was Zn4) 3.45 -0.24 0.42", "O 108 (In2Ga2) 3.56 0.08 -0.39", "Ga 45 (4 O) 3.58 0.32 -0.10", "O 122 (InGa2) 3.65 0.93 0.22", "O 97 (In2Ga2) 3.69 0.34 -0.06", "In 6 (5 O) 3.75 0.19 -0.04", "Ga 37 (4 O) 3.78 0.37 0.06", "O 78 (GaZn3, was InGaZn2) 3.82 0.13 0.34", "Ga 34 (4 O) 3.88 -0.03 -0.04", "In 2 (6 O) 3.92 -0.11 -0.26", "O 137 (Ga2Zn) 3.95 0.23 -0.01"]}, "initial-state_shifts_in_r²SCAN_of_the_cell's_95_O_other_than_a_hydroxyl's": {"mean_change_from_the_perfect_film_of_the_12_within_4_Å_eV": 0.03, "greatest_eV": {"here": 0.93, "at_the_same_sites_in_the_perfect_film": 1.03}, "number_over_+0.8_eV": {"here": 3, "at_the_same_sites_in_the_perfect_film": 2}}, "rough_addition_to_the_shifts_beside_the_defect_if_it_were_alone,_with_no_background_or_free_carriers,_as_a_point_charge_in_the_film's_calculated_static_permittivity_eV": 0.23, "mean_seconds_for_one_hole_on_16_vCPUs,_with_the_last_two_starting_from_r²SCAN's_orbitals": {"the start in PBEsol": 216, "r²SCAN": 418, "LAK": 384, "HSE06": 2424}, "run_times": ["r²SCAN ground state, with core levels and field gradients, in VASP, 2 runs (168 to 169 atoms): 504 to 600 s each on 16 vCPUs (Intel Xeon).", "single points with a core hole in r²SCAN, then LAK, then HSE06, in VASP, 2 runs (169 atoms): 2,923 to 3,963 s each on 16 vCPUs (AMD EPYC, Intel Xeon).", "LAK ground state, with core levels and field gradients, in VASP (169 atoms): 1,329 s on 16 vCPUs (AMD EPYC).", "HSE06 ground state, with core levels and field gradients, in VASP (169 atoms): 3,760 s on 16 vCPUs (AMD EPYC)."]}